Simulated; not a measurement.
{"formula": "V3WSe8", "space_group": "Cm", "property": "electric field gradients and quadrupole couplings", "method": {"name": "r²SCAN+rVV10", "program": "dft", "known_error": "In our tests on 74 crystals, none a known magnet or with a U, 83 quadrupole couplings lay typically 10% from the measured ones, but small ones can be far off, and in four salts with nearly degenerate d orbitals Fe's Mössbauer splittings were mostly 1.6 to 3 times too large."}, "notes": ["The gradients are for atoms at rest. Vzz is the tensor's principal value of largest size. A coupling is the size of eQVzz/h, for the isotope's tabulated quadrupole moment Q (Stone, IAEA, INDC(NDS)-0833, 2021). A site's number counts its element's sites in the structure's order.", "Spin–orbit coupling is left out, which can move the gradients at and beside W. In our tests it moved some heavy elements' by next to nothing, and Bi's in Bi₂Se₃ by over half.", "We haven't compared a gradient at W with measurement, so the known error doesn't cover it.", "The gradients are those of the magnetic state, whose order, uneven filling of the orbitals or slight distortion can give a site a gradient or an asymmetry that the structure's symmetry forbids. Where it makes a site's atoms differ, the largest is given. An NQR line leaves out the hyperfine field of that order, which would split it.", "The remaining notes are on the crystal's structure and ground state.", "r²SCAN+rVV10 can choose the wrong magnetic order, or give one to a crystal that really has none."], "caution": "The crystal's structure or ground state is in some doubt; see the notes after the results.", "values": {"sites": {"V1": {"Vzz_1e21_V_per_m2": -5.09, "asymmetry": 0.16, "Vzz_axis": "at 51° to its shortest bond (to Se)", "isotope": "51V", "quadrupole_coupling_size_MHz": 6.4, "highest_NQR_line_MHz": 1.37}, "V2": {"Vzz_1e21_V_per_m2": -4.54, "asymmetry": 0.72, "Vzz_axis": "at 49° to its shortest bond (to Se)", "isotope": "51V", "quadrupole_coupling_size_MHz": 5.7, "highest_NQR_line_MHz": 1.15}, "V3": {"Vzz_1e21_V_per_m2": -5.35, "asymmetry": 0.09, "Vzz_axis": "at 51° to its shortest bond (to Se)", "isotope": "51V", "quadrupole_coupling_size_MHz": 6.72, "highest_NQR_line_MHz": 1.44}, "W": {"Vzz_1e21_V_per_m2": -21.7, "asymmetry": 0.56}, "Se1": {"Vzz_1e21_V_per_m2": -10.5, "asymmetry": 0.09}, "Se2": {"Vzz_1e21_V_per_m2": -10.7, "asymmetry": 0.02}, "Se3": {"Vzz_1e21_V_per_m2": -7.78, "asymmetry": 0.46}, "Se4": {"Vzz_1e21_V_per_m2": -9.95, "asymmetry": 0.16}, "Se5": {"Vzz_1e21_V_per_m2": -9.75, "asymmetry": 0.16}, "Se6": {"Vzz_1e21_V_per_m2": -7.38, "asymmetry": 0.48}, "Se7": {"Vzz_1e21_V_per_m2": -10.8, "asymmetry": 0.0}, "Se8": {"Vzz_1e21_V_per_m2": -10.7, "asymmetry": 0.12}}}, "structure": {"cell": {"a": 12.991, "b": 3.32, "c": 11.542, "beta": 98.62}, "sites": [["V", "2a", 0, 0, 0], ["V", "2a", 0.0006, 0, 0.5057], ["V", "2a", 0.5, 0, 0.2512], ["W", "2a", 0.5004, 0, 0.7443], ["Se", "2a", 0.1225, 0, 0.3556], ["Se", "2a", 0.1263, 0, 0.8549], ["Se", "2a", 0.3736, 0, 0.5577], ["Se", "2a", 0.3769, 0, 0.0639], ["Se", "2a", 0.6234, 0, 0.1054], ["Se", "2a", 0.6279, 0, 0.601], ["Se", "2a", 0.8743, 0, 0.8119], ["Se", "2a", 0.878, 0, 0.3147]], "relaxed_in": "r²SCAN+rVV10", "starting_structure": "a guess, made by putting other elements into another crystal's structure, and relaxing or resizing it with learned potentials"}, "ground_state": {"method": "r²SCAN+rVV10", "program": "dft", "energy_above_hull_meV_per_atom": 21, "magnetic_order": "antiferromagnetic"}, "notes_on_the_results": {"notes": ["By Löwdin's projections, V1's d orbitals hold 3.83 electrons, and dxy + dx²−y² − (dxz + dyz)/2 − dz² is −0.12, with z along the axis of Vzz; V2's d orbitals hold 3.88 electrons, and dxy + dx²−y² − (dxz + dyz)/2 − dz² is −0.08, with z along the axis of Vzz; V3's d orbitals hold 3.82 electrons, and dxy + dx²−y² − (dxz + dyz)/2 − dz² is −0.12, with z along the axis of Vzz. These counts move charge from anions to cations, so they compare only between sites with like neighbours, and to about 0.03 electron. A positive imbalance makes Vzz more positive, but uneven p orbitals, which aren't counted, often outweigh it.", "The remaining notes are on the crystal's structure and ground state.", "Calculated moments can open a gap as narrow as this crystal's in one that is really a metal, as r²SCAN's do in TaSe₂, though a real gap may also be wider."]}, "run_times": {"this_property": ["r²SCAN+rVV10 single point with electric field gradients, 2 runs (24 atoms, spin-polarised): 3.6 min (180 k-points) and 8.0 min (400 k-points) on 16 vCPUs (AMD EPYC).", "r²SCAN+rVV10 single point (24 atoms, 320 k-points, spin-polarised): 4.4 min on 16 vCPUs (AMD EPYC).", "Together these used 4.2 vCPU-hours."]}}